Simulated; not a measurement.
{"formula": "La2Zr2O7", "space_group": "Fd-3m", "property": "core-level shift in X-ray photoemission", "of": {"line": "La 3d", "reference": "fcc lanthanum, in space group 225"}, "method": {"name": "r²SCAN without spin–orbit coupling, with a core electron taken out of one atom in a supercell of 88 atoms, and the valence electrons relaxed (ΔSCF). Our own script subtracts the reference crystal's result", "program": "VASP 6.6.1, with our DFT code and pydefect 0.10.1 for a charged supercell's images", "known_error": "We have set no line of La against a measurement, and it may miss by more than other elements' did. In our tests on 16 lines of oxides with a gap, 11 shifts were 0.4 to 1.5 eV above the measured ones, by 1.1 on average, and the others, which were Ti's and those of the narrow-gap Bi₂O₂Se, were up to 0.8 below them."}, "notes": ["The hole leaves the supercell charged. The screening part includes a correction of +0.42 eV for its periodic images, with the electrons' permittivity of 4.5 that our DFT code gives in r²SCAN.", "Counted from the valence band's top, as the known error's measurements of such crystals are too, a shift tells as much of that top as of the atom's charge. Counted from the Fermi level, as most spectra are, the line would lie higher by up to that top's real distance from the conduction band. The top is r²SCAN's, whose error differs between kinds of state, so a small shift between two crystals with unlike tops may be the functional's.", "A real line of La is often split, since a hole can change the filling of the f shell or couple to it, and this gives only one energy for it. The shell needn't screen the hole here as it does in the reference, which can itself shift the line by 1 eV or more. In our tests, a second code's shift was 0.7 eV lower than VASP's for La in LaN, and 1.2 for Ce in CeO₂.", "A positive shift is a higher binding energy than the reference's. The initial-state part is from the level's depth in the ground state, and the screening part is positive where the hole is screened less well than in the reference. Satellites, vibrations and surfaces are left out.", "The level's depth is from the crystal's own cell, and the screening part from two runs of the supercell with the same settings, with the hole and without. There the hole's atom is a species of its own, and the others may have softer PAW files.", "The reference was calculated at its structure as relaxed in r²SCAN.", "The remaining notes are on the crystal's structure and ground state.", "The gap in r²SCAN is typically 20 to 30% too narrow, by our tests."], "caution": "The crystal's structure or ground state is in some doubt; see the notes after the results.", "values": {"binding_energy_shift_eV": 0.46, "initial_state_part_eV": -3.5, "screening_part_eV": 3.96, "counted_from": "the valence band's top", "reference_counted_from": "the Fermi level"}, "structure": {"origin_choice": 2, "cell": {"a": 10.814}, "sites": [["La", "16c", 0, 0, 0], ["Zr", "16d", 0.5, 0.5, 0.5], ["O", "8a", 0.125, 0.125, 0.125], ["O", "48f", 0.4184, 0.125, 0.125]], "relaxed_in": "r²SCAN", "starting_structure": "a measured one from the Crystallography Open Database"}, "ground_state": {"method": "r²SCAN", "program": "our DFT code", "energy_above_hull_meV_per_atom": 0, "magnetic_order": "none"}, "notes_on_the_results": {"notes": ["Only the shift is given, since we have no measured line of the reference to set a scale.", "The remaining notes are on the crystal's structure and ground state.", "Learned potentials relaxed some other structures of this formula and put them higher, and DFT didn't calculate them, so one may still be lower."]}, "run_times": {"this_property": ["Our DFT code, r²SCAN DFPT permittivity and Born charges with their ground state (22 atoms, 3×3×3 k-mesh, 3×3×3 k-mesh for the density and further k-points of its own for the field's response): 13 s on 16 vCPUs (AMD EPYC).", "pydefect, image-charge correction: 2 s on 4 vCPUs (AMD EPYC).", "Its runs, timed or not, include those on its reference."]}}